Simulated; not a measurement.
{"formula": "TlBa2O3Br", "space_group": "P4/nmm", "property": "refractive index and optical absorption", "method": {"name": "r²SCAN by independent particles, moved to HSE06's gap, without excitons, local fields, phonons or spin–orbit coupling", "program": "dft", "known_error": "In our tests on 54 crystals with direct gaps over 1.2 eV, it missed the refractive index measured below the gap by 3% on average, while Abbe numbers were about a quarter too high, and absorption near the edge was often only half the measured."}, "notes": ["If p, d or f levels of Tl form a band edge, spin–orbit coupling mixes them, which can shrink the spread between polarisations.", "The onsets share the error of HSE06's gap. In our tests on 150 semiconductors to which it gave 1 to 4 eV, HSE06 missed the measured gap by 0.3 eV on average, and was up to about 1 eV too narrow in ionic ones."], "caution": "The crystal's structure or ground state is in some doubt; see the notes after the results.", "structure": {"origin_choice": 2, "cell": {"a": 4.375, "c": 15.481}, "sites": [["Tl", "2c", 0.25, 0.25, 0.2074], ["Ba", "2c", 0.25, 0.25, 0.6585], ["Ba", "2c", 0.25, 0.25, 0.9065], ["Br", "2c", 0.25, 0.25, 0.4244], ["O", "2c", 0.25, 0.25, 0.0668], ["O", "4f", 0.75, 0.25, 0.2323]], "relaxed_in": "r²SCAN", "starting_structure": "a calculated one, made by putting other elements into a structure from the Materials Project or the Crystallography Open Database and relaxing it with the learned potential PET-OMat"}, "values": {"refractive_index_at_long_wavelengths": 2.1, "electronic_permittivity": 4.41, "refractive_index_at_589_nm": 2.28, "refractive_index_at_589_nm_by_polarisation": {"across c": 2.29, "along c": 2.27}, "birefringence_at_long_wavelengths": 0.044, "birefringence_at_589_nm": 0.02, "abbe_number": null, "onset_of_direct_absorption_at_1_per_μm_eV": 2.25, "onset_above_band_gap_eV": 1.22, "onset_of_direct_absorption_at_10_per_μm_eV": 2.81, "direct_absorption_at_589_nm_per_μm": 0, "efficiency_of_an_ideal_solar_cell_0.5_μm_thick_by_direct_absorption_percent": 6.2}, "ground_state": {"method": "r²SCAN", "program": "dft", "energy_above_hull_meV_per_atom": 17, "magnetic_order": "none"}, "notes_on_the_results": {"notes": ["Every transition is moved up by 0.76 eV, which makes the least direct gap 2.18 eV, as in HSE06. The band gap in HSE06 is 1.02 eV, and without phonons nothing is absorbed between the two.", "The transition across r²SCAN's least direct gap, at Γ, is allowed: its Kane energy 2|p|²/m is 1.03 eV, as a mean over polarisations (0.00 across c and 3.1 along c). Another strong transition lies only 0.13 eV higher, and isn't counted.", "Some polarisation reaches 1 per μm at 2.19 eV, and at 2.34 eV all of them do, a spread of 0.15 eV. By axis, it is first reached at 2.34 eV across c and 2.19 eV along c.", "Up to 9 eV, the mean ε₂, smoothed by 0.1 eV, has peaks of 1.6 at 3.0 eV, 2.8 at 5.2 eV and 5.4 at 8.3 eV.", "The mean index rises by 0.1810 from 656 to 486 nm, for an Abbe number of 7.1, which doesn't count, since the crystal absorbs at or near those wavelengths.", "Sunlight (AM1.5G) offers 47.0 mA/cm² above the band gap of 1.02 eV, of which a film 500 nm thick on a mirror, with no reflection at its front, absorbs 9.9 by direct transitions. With only the radiative loss of a perfect absorber with that gap, a film's efficiency would be 6.2%. With so indirect a gap a real film also absorbs with a phonon's help, as silicon does, and could be far more efficient.", "The remaining notes are on the crystal's structure and ground state.", "The crystal lies 17 meV per atom above another structure of this formula, one from our own calculations in space group P6_3/mmc.", "In r²SCAN, a gap as narrow as this crystal's is often half the real one, or less."]}, "run_times": {"this_property": ["HSE06 single point with band energies (14 atoms, 50 k-points, bands at 2 k-points): 16 s on 16 vCPUs (AMD EPYC).", "r²SCAN single point with independent-particle optics (14 atoms, 128 k-points, 135 bands, k·p interpolation between the k-points): 78 s on 4 vCPUs (Intel Xeon).", "r²SCAN single point with independent-particle optics (14 atoms, 128 k-points, 1 k-point for the optics, 41 empty bands): 33 s on 4 vCPUs (Intel Xeon).", "Together these used 12 vCPU-minutes."]}}